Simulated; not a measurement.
{"formula": "Ca2OSe", "space_group": "P4/nmm", "property": "effective masses", "method": {"name": "r²SCAN without spin–orbit coupling or phonons, as the bare bands' conductivity masses, averaged over each edge's carriers at 300 K", "program": "The DFT code and BoltzTraP2 26.3.1", "known_error": "In our tests against HSE06 with spin–orbit coupling, r²SCAN's mean masses were 8% off for the electrons of 12 semiconductors and 13% off for the holes of nine, which were mostly too light."}, "notes": ["A carrier's mass is the harmonic mean over directions.", "The distance to the next band is the least at one k-point, among the states within 0.1 eV of the edge.", "The remaining notes are on the crystal's structure and ground state.", "The gap in r²SCAN is typically 20 to 30% too narrow, by our tests."], "values": {"electron_mass_mₑ": 0.46, "electron_masses_by_direction_mₑ": {"in the ab plane": 0.34, "along c": 1.5}, "electron_density_of_states_mass_mₑ": 0.54, "effective_density_of_conduction_states_at_300_K_per_cm3": 1e+19, "conduction_bottom_at": "Γ", "distance_to_the_next_conduction_band_eV": 0.75, "hole_mass_mₑ": 1.0, "hole_masses_by_direction_mₑ": {"in the ab plane": 4.6, "along c": 0.4}, "hole_density_of_states_mass_mₑ": 2.9, "effective_density_of_valence_states_at_300_K_per_cm3": 1.2e+20, "valence_top_at": "Γ", "distance_to_the_next_valence_band_eV": 0.02}, "structure": {"origin_choice": 2, "cell": {"a": 4.358, "c": 8.685}, "sites": [["Ca", "2a", 0.75, 0.25, 0], ["Ca", "2c", 0.25, 0.25, 0.3396], ["O", "2c", 0.25, 0.25, 0.0841], ["Se", "2c", 0.25, 0.25, 0.684]], "relaxed_in": "r²SCAN", "starting_structure": "a calculated one from the Alexandria database"}, "ground_state": {"method": "r²SCAN", "program": "dft", "energy_above_hull_meV_per_atom": 74, "magnetic_order": "none"}, "run_times": {"this_property": ["r²SCAN single point with band energies, 3 runs (8 atoms, 64 k-points): from 7 s (bands at 1 k-point) to 23 s (bands at 146 k-points) on 4 vCPUs (AMD EPYC), summing to 42 s.", "r²SCAN single point with band energies, 4 runs (8 atoms, 64 k-points): from 7 s (bands at 239 k-points) to 8 s (bands at 320 k-points) on 16 vCPUs (AMD EPYC), summing to 30 s.", "BoltzTraP2, band interpolation and Boltzmann transport (8 atoms, 6 bands, 641 irreducible k-points): 22 s on 4 vCPUs (AMD EPYC).", "Together these used 12 vCPU-minutes."]}}